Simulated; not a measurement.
{"formula": "Ba4Pt3O9", "space_group": "P1", "property": "orbital make-up of the electronic states", "method": {"name": "r²SCAN, with Löwdin's projections of the states", "program": "our DFT code", "known_error": "In our tests on 61 crystals, our DFT code and VASP agreed within 0.05 eV on a centre and 1 point on a share nine times in ten, but another choice of orbitals often changes a share by 10 to 60% of itself, and typically moves a centre by 0.1 eV, or by 0.3 for an early metal's d and 0.7 for a metal's p."}, "notes": ["Our DFT code projects the states on free atoms' orbitals, made orthogonal by Löwdin's method, and our own script averages over energy, so counts and shares are approximate.", "A shell's centre is the mean energy of the middle 80% of its filled states, over all its element's atoms, and its marks are the means around their 10% and 90% points. Its count includes its share of the bonds, so a formally empty shell has one too.", "What a shell has below the lowest energy that is counted, as in the 2s bands of N, O and F, is left out, so its count can be short.", "Energies are from the valence-band top, and states are counted down to −12 eV, or −17 for Ba 5p. A shell may have gaps between its marks, so its centre is a mean and needn't be a level. Weight in a distant band can pull a mark far out, and the centre too.", "The shares of the highest filled and the lowest empty state are means over any states that are degenerate with them. Those within 0.3 eV can differ, since a flatter band nearby can outweigh that state.", "The rest of the states lies in shells that aren't named, such as most elements' outer s, or in no orbital, as between the atoms. Most metals' empty p shells aren't projected on, so their neighbours' counts and shares take in part of that weight.", "The empty d shell of Ba is projected on for the shares, and not for the counts.", "The d shell of Ba is wide enough to take in part of the neighbours' states, so its weight in the filled states can be too high.", "These states are calculated without spin–orbit coupling, which would split Ba 5p and Pt 5d.", "The remaining notes are on the crystal's structure and ground state.", "In our tests on compounds of Rh, Ir, Pd, Pt or Au with oxygen or a halogen, the gap in r²SCAN was typically 30 to 50% narrower than HSE06's, which may itself be too wide."], "structure": {"cell": {"a": 8.625, "b": 10.063, "c": 10.143, "alpha": 60.35, "beta": 89.81, "gamma": 89.71}, "sites": [["Ba", "1a", 0, 0, 0], ["Ba", "1a", -0.0002, 0.6528, 0.6919], ["Ba", "1a", 0.0015, 0.2883, 0.3358], ["Ba", "1a", 0.2513, 0.6898, 0.0032], ["Ba", "1a", 0.2509, 0.972, 0.3419], ["Ba", "1a", 0.2531, 0.3096, 0.6539], ["Ba", "1a", 0.499, 0.3356, 0.3128], ["Ba", "1a", 0.5014, 0.9915, 0.0178], ["Ba", "1a", 0.5033, 0.6278, 0.6704], ["Ba", "1a", 0.7485, 0.985, 0.3292], ["Ba", "1a", 0.7506, 0.6726, 0.0035], ["Ba", "1a", 0.7522, 0.3109, 0.6751], ["Pt", "1a", 0.0067, 0.5704, 0.4122], ["Pt", "1a", 0.1557, 0.9857, 0.6741], ["Pt", "1a", 0.2512, 0.3975, 0.9309], ["Pt", "1a", 0.3453, 0.6508, 0.3365], ["Pt", "1a", 0.4943, 0.9821, 0.5981], ["Pt", "1a", 0.5902, 0.3213, 0.0088], ["Pt", "1a", 0.6686, 0.6493, 0.3364], ["Pt", "1a", 0.8322, 0.9856, 0.6752], ["Pt", "1a", 0.9125, 0.3194, 0.0088], ["O", "1a", 0.024, 0.1413, 0.1772], ["O", "1a", 0.067, 0.3229, 0.8568], ["O", "1a", 0.0682, 0.4703, 0.0096], ["O", "1a", 0.1914, 0.5026, 0.3289], ["O", "1a", 0.1916, 0.6394, 0.4921], ["O", "1a", 0.2301, 0.8285, 0.1745], ["O", "1a", 0.273, 0.0022, 0.8353], ["O", "1a", 0.3062, 0.1297, 0.514], ["O", "1a", 0.3113, 0.8324, 0.6789], ["O", "1a", 0.4342, 0.4766, 0.0018], ["O", "1a", 0.4368, 0.3192, 0.8587], ["O", "1a", 0.4767, 0.1507, 0.1814], ["O", "1a", 0.5069, 0.4838, 0.49], ["O", "1a", 0.5072, 0.6569, 0.1834], ["O", "1a", 0.5066, 0.7899, 0.3508], ["O", "1a", 0.6772, 0.8333, 0.6824], ["O", "1a", 0.6797, 0.13, 0.5208], ["O", "1a", 0.7159, 0.9993, 0.8361], ["O", "1a", 0.7508, 0.1778, 0.0028], ["O", "1a", 0.751, 0.3268, 0.1526], ["O", "1a", 0.7525, 0.4779, 0.8524], ["O", "1a", 0.7829, 0.8218, 0.1731], ["O", "1a", 0.8207, 0.6393, 0.4908], ["O", "1a", 0.8248, 0.5025, 0.3305], ["O", "1a", 0.9932, 0.141, 0.6606], ["O", "1a", 0.995, 0.9699, 0.5251], ["O", "1a", 0.9949, 0.8399, 0.8276]], "relaxed_in": "r²SCAN", "starting_structure": "a calculated one from the Materials Project"}, "values": {"filled_shells": {"Ba 5p": {"electrons_per_atom": 5.9, "centre_eV": -11.9, "lower_mark_eV": -12.4, "upper_mark_eV": -10.5}, "Pt 5d": {"electrons_per_atom": 7.9, "centre_eV": -3.42, "lower_mark_eV": -6.5, "upper_mark_eV": -0.5}, "O 2p": {"electrons_per_atom": 5.0, "centre_eV": -3.39, "lower_mark_eV": -6.3, "upper_mark_eV": -0.9}}, "shares_within_0.3_eV_of_the_valence_band_top_percent": {"O 2p": 48, "Pt 5d": 47, "Ba 5d": 3, "the rest": 2}, "shares_within_0.3_eV_of_the_conduction_band_bottom_percent": {"Pt 5d": 46, "O 2p": 34, "Ba 5d": 9, "the rest": 11}, "shares_of_the_highest_filled_state_percent": {"O 2p": 48, "Pt 5d": 47, "Ba 5d": 2, "the rest": 2}, "shares_of_the_lowest_empty_state_percent": {"Pt 5d": 47, "O 2p": 31, "Ba 5d": 13, "the rest": 9}}, "ground_state": {"method": "r²SCAN", "program": "our DFT code", "energy_above_hull_meV_per_atom": 0, "magnetic_order": "none"}, "notes_on_the_results": {"notes": ["The highest energy at which Ba 5p holds most of the states is −11.26 eV, and the next band begins 3.85 eV above that."]}, "run_times": {"this_property": ["Our DFT code, r²SCAN single point with density of states, 2 runs (48 atoms, 3×3×3 k-mesh, 7×7×7 k-mesh for the density of states): 19 to 22 min each on 16 vCPUs.", "Of these, the runs added for the analysis of the shells (methods run: r²SCAN) used 5.2 vCPU-hours.", "Of these, the runs added for the analysis of the band edges (methods run: r²SCAN) used 5.9 vCPU-hours.", "A calculation may also rest on runs that weren't added for it."]}}